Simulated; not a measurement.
{"formula": "Mg8Pd2Zn", "space_group": "Cm", "property": "electric field gradients and quadrupole couplings", "method": {"name": "r²SCAN", "program": "our DFT code", "known_error": "In our tests on 74 crystals, 83 quadrupole couplings of various elements lay typically 10% from the measured ones, and within 25% four times in five, though small ones can be far off."}, "notes": ["The gradients are for atoms at rest. Vzz is the tensor's principal value of largest size. A coupling is the size of eQVzz/h, for the isotope's tabulated quadrupole moment Q (Stone, IAEA, INDC(NDS)-0833, 2021). A site's number counts its element's sites in the structure's order."], "caution": "Some of these results are doubtful; see the notes after them.", "values": {"sites": {"Mg1": {"Vzz_1e21_V_per_m2": -0.76, "asymmetry": 0.78, "isotope": "25Mg", "quadrupole_coupling_size_MHz": 3.64, "highest_NQR_line_MHz": 1.0}, "Mg2": {"Vzz_1e21_V_per_m2": 1.06, "asymmetry": 0.23, "isotope": "25Mg", "quadrupole_coupling_size_MHz": 5.09, "highest_NQR_line_MHz": 1.51}, "Mg3": {"Vzz_1e21_V_per_m2": -0.67, "asymmetry": 0.06, "isotope": "25Mg", "quadrupole_coupling_size_MHz": 3.23, "highest_NQR_line_MHz": 0.967}, "Mg4": {"Vzz_1e21_V_per_m2": -0.59, "asymmetry": 0.85, "isotope": "25Mg", "quadrupole_coupling_size_MHz": 2.82, "highest_NQR_line_MHz": 0.764}, "Mg5": {"Vzz_1e21_V_per_m2": 1.72, "asymmetry": 0.46, "isotope": "25Mg", "quadrupole_coupling_size_MHz": 8.27, "highest_NQR_line_MHz": 2.39}, "Mg6": {"Vzz_1e21_V_per_m2": 2.25, "asymmetry": 0.19, "isotope": "25Mg", "quadrupole_coupling_size_MHz": 10.8, "highest_NQR_line_MHz": 3.23}, "Mg7": {"Vzz_1e21_V_per_m2": -0.52, "asymmetry": 0.49, "isotope": "25Mg", "quadrupole_coupling_size_MHz": 2.49, "highest_NQR_line_MHz": 0.715}, "Mg8": {"Vzz_1e21_V_per_m2": 0.68, "asymmetry": 0.37, "isotope": "25Mg", "quadrupole_coupling_size_MHz": 3.27, "highest_NQR_line_MHz": 0.957}, "Pd1": {"Vzz_1e21_V_per_m2": 1.87, "asymmetry": 0.41, "isotope": "105Pd", "quadrupole_coupling_size_MHz": 29.9, "highest_NQR_line_MHz": 8.69}, "Pd2": {"Vzz_1e21_V_per_m2": -1.57, "asymmetry": 0.67, "isotope": "105Pd", "quadrupole_coupling_size_MHz": 25.1, "highest_NQR_line_MHz": 7.01}, "Zn": {"Vzz_1e21_V_per_m2": 2.33, "asymmetry": 0.8, "Vzz_axis": "towards a neighbouring Mg", "isotope": "67Zn", "quadrupole_coupling_size_MHz": 6.88, "highest_NQR_line_MHz": 1.88}}}, "structure": {"cell": {"a": 15.204, "b": 4.574, "c": 6.514, "beta": 112.36}, "sites": [["Mg", "2a", 0, 0, 0], ["Mg", "2a", 0.0436, 0, 0.5474], ["Mg", "2a", 0.204, 0, 0.04], ["Mg", "2a", 0.3544, 0, 0.8415], ["Mg", "2a", 0.4118, 0, 0.3464], ["Mg", "2a", 0.6223, 0, 0.2236], ["Mg", "2a", 0.6833, 0, 0.7077], ["Mg", "2a", 0.8315, 0, 0.5196], ["Pd", "2a", 0.2028, 0, 0.4546], ["Pd", "2a", 0.5205, 0, 0.7797], ["Zn", "2a", 0.8378, 0, 0.1]], "relaxed_in": "r²SCAN", "starting_structure": "a calculated one from the Alexandria database"}, "ground_state": {"method": "r²SCAN", "program": "our DFT code", "energy_above_hull_meV_per_atom": 37, "magnetic_order": "none"}, "notes_on_the_results": {"notes": ["At Zn, a coarser mesh of k-points changes the gradient by 5%.", "The gradient at Pd1 and Pd2 is what is left of large parts that cancel. In our repeats of gradients over 0.3 × 10²¹ V/m² that passed our other checks, our DFT code's and VASP's sizes differed by over a quarter at 3 of 36 sites of Pd and 12 of 55 of Pt.", "At Mg1, Mg2, Mg3, Mg4, Mg5, Mg6, Mg7, Mg8, Pd1 and Pd2, a coarser mesh of k-points may change the gradient by up to a quarter, or by 0.04 × 10²¹ V/m² where it is small.", "Where the asymmetry is near 1, Vzz's sign and axis say little.", "The remaining notes are on the crystal's structure and ground state.", "The crystal's relaxation began in space group P1 with 11 atoms in the primitive cell, and ended within 0.03 Å of the higher symmetry of space group Cm."]}, "run_times": {"this_property": ["Our DFT code, r²SCAN single point with electric field gradients, 2 runs (11 atoms): 31 s (432 k-points) and 58 s (960 k-points) on 16 vCPUs (AMD EPYC)."]}}